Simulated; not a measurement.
{"series": "Ions by the loss of OMe from Zr(OMe)ₙ, in the gas", "what_changes": "the number of OMe ligands, n", "about": "These values are gathered from the members' own records, and the series may have further members that aren't given here. A pair of members is compared in the methods that have both. The methods disagree on it if two put it in opposite orders, each by more than any stated margin, and it's otherwise too close to tell if one is within that margin. Signs are counted likewise. A percentage is null where the mean size is within the margin. Agreement between methods doesn't show that they're right.", "quantities": [{"quantity": "the threshold at 0 K of dissociative attachment, with the electron on what is lost, in eV", "methods_and_checks": ["A threshold is the least energy that an electron has to bring for the parts at rest, with no barrier or resonance calculated, and a negative one means that the step gives out energy. Single points in PySCF, in a triple-zeta basis with diffuse functions (quadruple zeta for CCSD(T)), on ωB97X-D3(BJ) structures, with a shared spin–orbit shift and, unless the value is vertical, zero-point energy. A member may never have been made. Each ion has the lowest form that any start reached. Other isomers weren't searched for, and may lie lower. Thresholds of attachment aren't checked against measurements."], "members": [{"member": "e⁻ + Zr(OMe) → Zr + OCH3⁻", "note": "In the reference determinant of B2GP-PLYP-D3(BJ), Zr(OMe) is a mixture of spins (⟨S²⟩ is 0.95, against 0.75 for a pure doublet), which makes B2GP-PLYP-D3(BJ) less sure. One determinant may give only part of the spin–orbit lowering of the free Zr, so thresholds that produce it may be too high.", "ωB97M-V": 3.27, "PBE0-D3(BJ)": 3.33, "r²SCAN-D4": 3.31, "B2GP-PLYP-D3(BJ)": 3.33, "CCSD(T)": 3.4}, {"member": "e⁻ + Zr(OMe)2 → Zr(OMe) + OCH3⁻", "note": "The methods disagree on the spin of Zr(OMe)2: the triplet is lower in PBE0-D3(BJ) and r²SCAN-D4, by up to 0.05 eV. The relaxed Zr(OMe)2 is taken as the singlet in every method. In ωB97M-V, Zr(OMe)2 is a mixture of spins (⟨S²⟩ is 0.52, against 0.00 for a pure singlet), and no energy is corrected for that. Its own record has more doubts.", "ωB97M-V": 3.39, "PBE0-D3(BJ)": 3.5, "r²SCAN-D4": 3.49, "B2GP-PLYP-D3(BJ)": 3.48, "CCSD(T)": 3.38}, {"member": "e⁻ + Zr(OMe)3 → Zr(OMe)2 + OCH3⁻", "note": "The methods disagree on the spin of Zr(OMe)2: the triplet is lower in PBE0-D3(BJ) and r²SCAN-D4, by up to 0.05 eV. The relaxed Zr(OMe)2 is taken as the singlet in every method. In ωB97M-V, Zr(OMe)2 is a mixture of spins (⟨S²⟩ is 0.52, against 0.00 for a pure singlet), and no energy is corrected for that.", "ωB97M-V": 3.62, "PBE0-D3(BJ)": 3.65, "r²SCAN-D4": 3.65, "B2GP-PLYP-D3(BJ)": 3.77, "CCSD(T)": 3.69}, {"member": "e⁻ + Zr(OMe)4 → Zr(OMe)3 + OCH3⁻", "ωB97M-V": 3.35, "PBE0-D3(BJ)": 3.27, "r²SCAN-D4": 3.21, "B2GP-PLYP-D3(BJ)": 3.42, "CCSD(T)": 3.39}], "agreement": {"margin": 0.05, "all methods": {"on_each_member's_sign": {"agree": 4, "disagree": 0}, "on_each_pair's_order": {"agree": 3, "disagree": 1, "too_close_to_tell": 2}}, "PBE0-D3(BJ) against ωB97M-V": {"on_each_member's_sign": {"agree": 4, "disagree": 0}, "on_each_pair's_order": {"agree": 4, "disagree": 1, "too_close_to_tell": 1}, "mean_difference": 0.03, "mean_absolute_difference_as_percent_of_the_mean_size": 2.1, "mean_absolute_difference_in_changes_between_members_as_percent_of_their_mean_size": 55.0}, "r²SCAN-D4 against ωB97M-V": {"on_each_member's_sign": {"agree": 4, "disagree": 0}, "on_each_pair's_order": {"agree": 4, "disagree": 1, "too_close_to_tell": 1}, "mean_difference": 0.0075, "mean_absolute_difference_as_percent_of_the_mean_size": 2.3, "mean_absolute_difference_in_changes_between_members_as_percent_of_their_mean_size": 67.0}, "B2GP-PLYP-D3(BJ) against ωB97M-V": {"on_each_member's_sign": {"agree": 4, "disagree": 0}, "on_each_pair's_order": {"agree": 5, "disagree": 0, "too_close_to_tell": 1}, "mean_difference": 0.0925, "mean_absolute_difference_as_percent_of_the_mean_size": 2.7, "mean_absolute_difference_in_changes_between_members_as_percent_of_their_mean_size": 26.6}, "CCSD(T) against ωB97M-V": {"on_each_member's_sign": {"agree": 4, "disagree": 0}, "on_each_pair's_order": {"agree": 3, "disagree": 0, "too_close_to_tell": 3}, "mean_difference": 0.0575, "mean_absolute_difference_as_percent_of_the_mean_size": 1.8, "mean_absolute_difference_in_changes_between_members_as_percent_of_their_mean_size": 41.3}}}, {"quantity": "the threshold at 0 K of dissociative ionisation, in eV", "methods_and_checks": ["A threshold is the least energy that an electron has to bring for the parts at rest, with no barrier or resonance calculated, and a negative one means that the step gives out energy. Single points in PySCF, in a triple-zeta basis with diffuse functions (quadruple zeta for CCSD(T)), on ωB97X-D3(BJ) structures, with a shared spin–orbit shift and, unless the value is vertical, zero-point energy. A member may never have been made. Each ion has the lowest form that any start reached. Other isomers weren't searched for, and may lie lower. The check that follows covers only the members that are marked as within it. On 16 measured thresholds of dissociative ionisation (of halomethanes, three hydrides and three carbonyls), ωB97M-V is off by a mean of 0.25 eV (2.1%), which passes the limit of 3% that was set beforehand, as do its trends."], "members": [{"member": "e⁻ + Zr(OMe) → Zr⁺ + OCH3 + 2 e⁻", "note": "In the reference determinant of B2GP-PLYP-D3(BJ), Zr(OMe) is a mixture of spins (⟨S²⟩ is 0.95, against 0.75 for a pure doublet), which makes B2GP-PLYP-D3(BJ) less sure. One determinant may give only part of the spin–orbit lowering of the free Zr⁺, so thresholds that produce it may be too high.", "ωB97M-V": 11.29, "PBE0-D3(BJ)": 11.03, "r²SCAN-D4": 11.05, "B2GP-PLYP-D3(BJ)": 11.35, "CCSD(T)": 11.57}, {"member": "e⁻ + Zr(OMe)2 → Zr(OMe)⁺ + OCH3 + 2 e⁻", "note": "The methods disagree on the spin of Zr(OMe)2: the triplet is lower in PBE0-D3(BJ) and r²SCAN-D4, by up to 0.05 eV. The relaxed Zr(OMe)2 is taken as the singlet in every method. In ωB97M-V, Zr(OMe)2 is a mixture of spins (⟨S²⟩ is 0.52, against 0.00 for a pure singlet), and no energy is corrected for that.", "ωB97M-V": 10.86, "PBE0-D3(BJ)": 10.65, "r²SCAN-D4": 10.63, "B2GP-PLYP-D3(BJ)": 10.87, "CCSD(T)": 11.05}, {"member": "e⁻ + Zr(OMe)3 → Zr(OMe)2⁺ + OCH3 + 2 e⁻", "ωB97M-V": 10.86, "PBE0-D3(BJ)": 10.71, "r²SCAN-D4": 10.68, "B2GP-PLYP-D3(BJ)": 10.93, "CCSD(T)": 11.04}, {"member": "e⁻ + Zr(OMe)4 → Zr(OMe)3⁺ + OCH3 + 2 e⁻", "ωB97M-V": 10.69, "PBE0-D3(BJ)": 10.52, "r²SCAN-D4": 10.47, "B2GP-PLYP-D3(BJ)": 10.73, "CCSD(T)": 10.82}], "agreement": {"margin": 0.05, "all methods": {"on_each_member's_sign": {"agree": 4, "disagree": 0}, "on_each_pair's_order": {"agree": 5, "disagree": 0, "too_close_to_tell": 1}}, "PBE0-D3(BJ) against ωB97M-V": {"on_each_member's_sign": {"agree": 4, "disagree": 0}, "on_each_pair's_order": {"agree": 5, "disagree": 0, "too_close_to_tell": 1}, "mean_difference": -0.197, "mean_absolute_difference_as_percent_of_the_mean_size": 1.8, "mean_absolute_difference_in_changes_between_members_as_percent_of_their_mean_size": 20.6}, "r²SCAN-D4 against ωB97M-V": {"on_each_member's_sign": {"agree": 4, "disagree": 0}, "on_each_pair's_order": {"agree": 5, "disagree": 0, "too_close_to_tell": 1}, "mean_difference": -0.217, "mean_absolute_difference_as_percent_of_the_mean_size": 2.0, "mean_absolute_difference_in_changes_between_members_as_percent_of_their_mean_size": 10.6}, "B2GP-PLYP-D3(BJ) against ωB97M-V": {"on_each_member's_sign": {"agree": 4, "disagree": 0}, "on_each_pair's_order": {"agree": 5, "disagree": 0, "too_close_to_tell": 1}, "mean_difference": 0.045, "mean_absolute_difference_as_percent_of_the_mean_size": 0.4, "mean_absolute_difference_in_changes_between_members_as_percent_of_their_mean_size": 11.1}, "CCSD(T) against ωB97M-V": {"on_each_member's_sign": {"agree": 4, "disagree": 0}, "on_each_pair's_order": {"agree": 5, "disagree": 0, "too_close_to_tell": 1}, "mean_difference": 0.195, "mean_absolute_difference_as_percent_of_the_mean_size": 1.8, "mean_absolute_difference_in_changes_between_members_as_percent_of_their_mean_size": 25.6}}}, {"quantity": "the threshold at 0 K of dissociative attachment, with the electron on what remains, in eV", "methods_and_checks": ["A threshold is the least energy that an electron has to bring for the parts at rest, with no barrier or resonance calculated, and a negative one means that the step gives out energy. Single points in PySCF, in a triple-zeta basis with diffuse functions (quadruple zeta for CCSD(T)), on ωB97X-D3(BJ) structures, with a shared spin–orbit shift and, unless the value is vertical, zero-point energy. A member may never have been made. Each ion has the lowest form that any start reached. Other isomers weren't searched for, and may lie lower. Thresholds of attachment aren't checked against measurements."], "members": [{"member": "e⁻ + Zr(OMe) → Zr⁻ + OCH3", "note": "In the reference determinant of B2GP-PLYP-D3(BJ), Zr(OMe) is a mixture of spins (⟨S²⟩ is 0.95, against 0.75 for a pure doublet), which makes B2GP-PLYP-D3(BJ) less sure. One determinant may give only part of the spin–orbit lowering of the free Zr⁻, so thresholds that produce it may be too high.", "ωB97M-V": 4.44, "PBE0-D3(BJ)": 4.1, "r²SCAN-D4": 4.02, "B2GP-PLYP-D3(BJ)": 4.64, "CCSD(T)": 4.63}, {"member": "e⁻ + Zr(OMe)2 → Zr(OMe)⁻ + OCH3", "note": "The methods disagree on the spin of Zr(OMe)2: the triplet is lower in PBE0-D3(BJ) and r²SCAN-D4, by up to 0.05 eV. The relaxed Zr(OMe)2 is taken as the singlet in every method. In ωB97M-V, Zr(OMe)2 is a mixture of spins (⟨S²⟩ is 0.52, against 0.00 for a pure singlet), and no energy is corrected for that. Its own record has more doubts.", "ωB97M-V": 4.51, "PBE0-D3(BJ)": 4.35, "r²SCAN-D4": 4.37, "B2GP-PLYP-D3(BJ)": 4.75, "CCSD(T)": 4.59}, {"member": "e⁻ + Zr(OMe)3 → Zr(OMe)2⁻ + OCH3", "ωB97M-V": 4.45, "PBE0-D3(BJ)": 4.46, "r²SCAN-D4": 4.49, "B2GP-PLYP-D3(BJ)": 4.62, "CCSD(T)": 4.54}, {"member": "e⁻ + Zr(OMe)4 → Zr(OMe)3⁻ + OCH3", "ωB97M-V": 4.56, "PBE0-D3(BJ)": 4.44, "r²SCAN-D4": 4.43, "B2GP-PLYP-D3(BJ)": 4.61, "CCSD(T)": 4.53}], "agreement": {"margin": 0.05, "all methods": {"on_each_member's_sign": {"agree": 4, "disagree": 0}, "on_each_pair's_order": {"agree": 0, "disagree": 5, "too_close_to_tell": 1}}, "PBE0-D3(BJ) against ωB97M-V": {"on_each_member's_sign": {"agree": 4, "disagree": 0}, "on_each_pair's_order": {"agree": 2, "disagree": 1, "too_close_to_tell": 3}, "mean_difference": -0.153, "mean_absolute_difference_as_percent_of_the_mean_size": 3.5, "mean_absolute_difference_in_changes_between_members_as_percent_of_their_mean_size": 259.5}, "r²SCAN-D4 against ωB97M-V": {"on_each_member's_sign": {"agree": 4, "disagree": 0}, "on_each_pair's_order": {"agree": 2, "disagree": 2, "too_close_to_tell": 2}, "mean_difference": -0.163, "mean_absolute_difference_as_percent_of_the_mean_size": 4.1, "mean_absolute_difference_in_changes_between_members_as_percent_of_their_mean_size": 331.0}, "B2GP-PLYP-D3(BJ) against ωB97M-V": {"on_each_member's_sign": {"agree": 4, "disagree": 0}, "on_each_pair's_order": {"agree": 2, "disagree": 0, "too_close_to_tell": 4}, "mean_difference": 0.165, "mean_absolute_difference_as_percent_of_the_mean_size": 3.7, "mean_absolute_difference_in_changes_between_members_as_percent_of_their_mean_size": 142.9}, "CCSD(T) against ωB97M-V": {"on_each_member's_sign": {"agree": 4, "disagree": 0}, "on_each_pair's_order": {"agree": 0, "disagree": 1, "too_close_to_tell": 5}, "mean_difference": 0.0825, "mean_absolute_difference_as_percent_of_the_mean_size": 2.2, "mean_absolute_difference_in_changes_between_members_as_percent_of_their_mean_size": 159.5}}}]}